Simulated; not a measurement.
{"formula": "BaPdSb", "space_group": "P6_3/mmc", "property": "Mössbauer parameters", "of": {"nucleus": "121Sb"}, "method": {"name": "r²SCAN+rVV10", "program": "dft", "known_error": "In our tests its isomer shifts missed 16 measured ones by 0.5 mm/s on average, and its quadrupole couplings missed 83 measured ones of various elements, three of them Sb's, by 10% in the median."}, "notes": ["The parameters are for atoms at rest. Velocities are for the γ ray of 37.13 keV. The coupling is eQVzz, for the ground level's tabulated quadrupole moment Q of −543 mb (Stone, IAEA, INDC(NDS)-0833, 2021).", "The isomer shift is against InSb, from the density at the nucleus by a straight line that is fitted to the measured shifts of 16 sites. In our tests that line put InSb itself at +0.47 mm/s, and not at zero. How well it ranks similar crystals hasn't been tested.", "Spin–orbit coupling is left out, which can move the gradients at and beside Sb. In our tests it moved some heavy elements' by next to nothing, and Bi's in Bi₂Se₃ by over half."], "structure": {"cell": {"a": 4.576, "c": 9.827}, "sites": [["Ba", "2a", 0, 0, 0], ["Pd", "2c", "1/3", "2/3", 0.25], ["Sb", "2d", "1/3", "2/3", 0.75]], "relaxed_in": "r²SCAN+rVV10", "starting_structure": "a calculated one from the Alexandria database"}, "values": {"sites": {"Sb": {"isomer_shift_mm_per_s": 1.3, "quadrupole_coupling_mm_per_s": 8.16, "Vzz_1e21_V_per_m2": -18.6, "asymmetry": 0, "Vzz_axis": "along c"}}}, "ground_state": {"method": "r²SCAN+rVV10", "program": "dft", "energy_above_hull_meV_per_atom": 0, "magnetic_order": "none"}, "notes_on_the_results": {"notes": ["By Löwdin's projections, Sb's valence shell holds 1.52 s and 3.71 p electrons, of which the p orbital along the axis of Vzz holds 1.39 electrons, and the two across it 1.16 each on average. These counts move charge from anions to cations, so they compare only between sites with like neighbours, and to about 0.03 electron. In our tests such counts followed large changes of a gradient, but not always those of about 10%. In a few test crystals an s electron was worth about −19 mm/s of shift, and a p electron +1."]}, "run_times": {"this_property": ["r²SCAN+rVV10 single point with electric field gradients (6 atoms, 2,916 k-points): 11 s on 16 vCPUs (AMD EPYC).", "r²SCAN+rVV10 single point with electric field gradients (6 atoms, 1,372 k-points): 19 s on 4 vCPUs (AMD EPYC).", "r²SCAN+rVV10 single point (6 atoms, 605 k-points): 17 s on 4 vCPUs (AMD EPYC).", "Together these used 5.3 vCPU-minutes."]}}